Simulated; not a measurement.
{"formula": "AgGa11Sn", "space_group": "C2/m", "property": "electric field gradients and quadrupole couplings", "method": {"name": "r²SCAN", "program": "dft", "known_error": "In our tests on 74 crystals, 83 quadrupole couplings of various elements lay typically 10% from the measured ones, and within 25% four times in five, though small ones can be far off."}, "notes": ["The gradients are for atoms at rest. Vzz is the tensor's principal value of largest size. A coupling is the size of eQVzz/h, for the isotope's tabulated quadrupole moment Q (Stone, IAEA, INDC(NDS)-0833, 2021). A site's number counts its element's sites in the structure's order.", "Spin–orbit coupling is left out, which can move the gradients at and beside Sn. In our tests it moved some heavy elements' by next to nothing, and Bi's in Bi₂Se₃ by over half.", "The remaining notes are on the crystal's structure and ground state.", "r²SCAN puts grey tin, the reference for Sn, about 0.1 eV per atom too far below white tin, the metal (against the real difference in Mehl et al., arXiv:2010.07168). So a metal's formation energy can be about 0.1 eV too high for each Sn atom, as our fit to measured intermetallics also finds, with a wide scatter. That changes its energy above the hull only where elemental Sn is a competing phase."], "caution": "Some of these results are doubtful; see the notes after them.", "values": {"sites": {"Ag": {"Vzz_1e21_V_per_m2": -4.61, "asymmetry": 0.29}, "Ga1": {"Vzz_1e21_V_per_m2": -7.25, "asymmetry": 0.2, "Vzz_axis": "towards a neighbouring Ag", "isotope": "69Ga", "quadrupole_coupling_size_MHz": 30.0, "highest_NQR_line_MHz": 15.1}, "Ga2": {"Vzz_1e21_V_per_m2": -4.81, "asymmetry": 0.36, "Vzz_axis": "at 29° to its shortest bond (to Ga)", "isotope": "69Ga", "quadrupole_coupling_size_MHz": 19.9, "highest_NQR_line_MHz": 10.2}, "Ga3": {"Vzz_1e21_V_per_m2": -3.33, "asymmetry": 0.33, "Vzz_axis": "at 40° to its shortest bond (to Ga)", "isotope": "69Ga", "quadrupole_coupling_size_MHz": 13.8, "highest_NQR_line_MHz": 7.01}, "Ga4": {"Vzz_1e21_V_per_m2": -4.97, "asymmetry": 0.44, "Vzz_axis": "at 20° to its shortest bond (to Ga)", "isotope": "69Ga", "quadrupole_coupling_size_MHz": 20.6, "highest_NQR_line_MHz": 10.6}, "Sn": {"Vzz_1e21_V_per_m2": 14.4, "asymmetry": 0.58}}}, "structure": {"cell": {"a": 5.176, "b": 16.136, "c": 6.144, "beta": 100.24}, "sites": [["Ag", "2a", 0, 0, 0], ["Ga", "2b", 0, 0.5, 0], ["Ga", "4f", 0.25, 0.25, 0.5], ["Ga", "8j", 0.1535, 0.1075, 0.6983], ["Ga", "8j", 0.208, 0.3292, 0.8813], ["Sn", "2d", 0, 0.5, 0.5]], "relaxed_in": "r²SCAN", "starting_structure": "a calculated one from the Alexandria database"}, "ground_state": {"method": "r²SCAN", "program": "dft", "energy_above_hull_meV_per_atom": 175, "magnetic_order": "none"}, "notes_on_the_results": {"notes": ["At Ga3, a coarser mesh of k-points changes the gradient by 6%.", "By Löwdin's projections, Ga1's p orbital along the axis of Vzz holds 0.81 electrons, and the two across it 0.59 each on average; Ga2's p orbital along the axis of Vzz holds 0.69 electrons, and the two across it 0.60 each on average; Ga4's p orbital along the axis of Vzz holds 0.63 electrons, and the two across it 0.55 each on average. These counts move charge from anions to cations, so they compare only between sites with like neighbours, and to about 0.03 electron. In our tests such counts followed large changes of a gradient, but not always those of about 10%.", "At Ag and Sn, a coarser mesh of k-points may change the gradient by up to a quarter, or by 0.04 × 10²¹ V/m² where it is small."]}, "run_times": {"this_property": ["r²SCAN single point with electric field gradients, 2 runs (13 atoms): 10 s (384 k-points) and 49 s (768 k-points) on 16 vCPUs.", "r²SCAN single point (13 atoms, 384 k-points): 14 s on 16 vCPUs (AMD EPYC).", "Together these used 19 vCPU-minutes."]}}